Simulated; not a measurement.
{"formula": "PrSn3", "space_group": "Pm-3m", "property": "plasma frequency and Fermi velocity", "method": {"name": "r²SCAN", "program": "Our DFT code and BoltzTraP2 26.3.1", "known_error": "In our tests on 28 metals, its plasma frequencies missed the measured ones by 13% in the median and were mostly too high, most of all in the magnets Fe and FeSn, at 1.7 and 2.6 times the measured."}, "notes": ["BoltzTraP2 interpolated the bands from 1120 irreducible k-points. The sums over the Fermi surface are at 300 K, without spin–orbit coupling. The plasma frequency is Drude's, unscreened. All electrons are taken to have one mean free path λ, which isn't calculated. Correlations that make electrons heavier are left out.", "The remaining notes are on the crystal's structure and ground state.", "Pr is calculated as trivalent, with its 4f electrons held in the core, so their moment and levels are left out. Its PAW file is pslibrary's, regenerated with an added f projector that was set by agreement with VASP.", "r²SCAN puts grey tin, the reference for Sn, about 0.1 eV per atom too far below white tin, the metal (against the real difference in Mehl et al., arXiv:2010.07168). So a metal's formation energy can be about 0.1 eV too high for each Sn atom, as our fit to measured intermetallics also finds, with a wide scatter. That changes its energy above the hull only where elemental Sn is a competing phase.", "The ground state's values with spin–orbit coupling are our DFT code's without it, plus the changes that VASP finds in r²SCAN, since our DFT code can't add it with our PAW files that hold 4f electrons in the core."], "values": {"plasma_frequency_eV": 7.3, "rms_fermi_velocity_1e5_m_per_s": 10.1, "resistivity_times_mean_free_path_1e-16_ohm_m2": 10.0}, "structure": {"cell": {"a": 4.78}, "sites": [["Pr", "1a", 0, 0, 0], ["Sn", "3c", 0, 0.5, 0.5]], "relaxed_in": "r²SCAN", "starting_structure": "a measured one from the Crystallography Open Database"}, "ground_state": {"method": "r²SCAN", "program": "our DFT code", "energy_above_hull_meV_per_atom": 42, "magnetic_order_without_4f_moments": "none"}, "notes_on_the_results": {"notes": ["On their own k-mesh, these sums have 0.55 states per eV and atom at the Fermi level."]}, "run_times": {"this_property": ["Our DFT code, r²SCAN single point with band energies, 8 runs (4 atoms, 500 k-points): from 6 s (bands at 40 k-points) to 12 s (bands at 320 k-points) on 4 vCPUs (AMD EPYC), summing to 80 s.", "Our DFT code, r²SCAN single point with band energies (4 atoms, 500 k-points, bands at 1,120 k-points): 9 s on 16 vCPUs (AMD EPYC).", "BoltzTraP2, band interpolation and Boltzmann transport, 5 runs (4 atoms, 3 bands): from 10 s (85 irreducible k-points) to 22 s (1,120 irreducible k-points) on 4 vCPUs (Intel Xeon), summing to 64 s.", "Together these used 12 vCPU-minutes."]}}